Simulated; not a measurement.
{"formula": "TiPd6Au2", "space_group": "C2/m", "property": "orbital make-up of the electronic states", "method": {"name": "r²SCAN, with Löwdin's projections of the states", "program": "our DFT code", "known_error": "In our tests on 61 crystals, our DFT code and VASP agreed within 0.05 eV on a centre and 1 point on a share nine times in ten, but another choice of orbitals often changes a share by 10 to 60% of itself, and typically moves a centre by 0.1 eV, or by 0.3 for an early metal's d and 0.7 for a metal's p."}, "notes": ["Our DFT code projects the states on free atoms' orbitals, made orthogonal by Löwdin's method, and our own script averages over energy, so counts and shares are approximate.", "A shell's centre is the mean energy of the middle 80% of its filled states, over all its element's atoms, and its marks are the means around their 10% and 90% points. Its count includes its share of the bonds, so a formally empty shell has one too.", "Energies are from the Fermi level, and states are counted down to −12 eV, or −17 for Ti 3d. A shell may have gaps between its marks, so its centre is a mean and needn't be a level. Weight in a distant band can pull a mark far out, and the centre too.", "Densities of states are of both spins, and are converged to about 5%, except beside narrow peaks and in dips. Those at the Fermi level are averaged over about 0.1 eV, so beside a steep edge they take in its tail.", "The rest of the states lies in shells that aren't named, such as most elements' outer s, or in no orbital, as between the atoms. Most metals' empty p shells aren't projected on, so their neighbours' counts and shares take in part of that weight.", "These states are calculated without spin–orbit coupling, which would split Au 5d."], "caution": "The crystal's structure or ground state is in some doubt; see the notes after the results.", "values": {"filled_shells": {"Ti 3d": {"electrons_per_atom": 2.6, "centre_eV": -2.68, "lower_mark_eV": -5.6, "upper_mark_eV": -0.6}, "Pd 4d": {"electrons_per_atom": 9.3, "centre_eV": -2.66, "lower_mark_eV": -5.0, "upper_mark_eV": -0.8}, "Au 5d": {"electrons_per_atom": 9.6, "centre_eV": -4.68, "lower_mark_eV": -5.8, "upper_mark_eV": -1.9}}, "states_at_the_fermi_level_per_eV_per_atom": 0.41, "mean_states_per_eV_per_atom_in_ranges_from_the_fermi_level": {"−1.5 to 0 eV": 1.23, "−0.3 to 0 eV": 0.59, "0 to 0.3 eV": 0.51, "0 to 1.5 eV": 0.72}, "shares_at_the_fermi_level_percent": {"Pd 4d": 54, "Ti 3d": 20, "Au 5d": 5, "the rest": 21}, "states_at_the_fermi_level_per_eV_per_atom_of_its_element": {"Ti 3d": 0.75, "Pd 4d": 0.33, "Au 5d": 0.089}}, "structure": {"cell": {"a": 8.786, "b": 4.006, "c": 8.288, "beta": 107.99}, "sites": [["Ti", "2a", 0, 0, 0], ["Pd", "4i", 0.0018, 0, 0.3248], ["Pd", "4i", 0.3354, 0, 0.1083], ["Pd", "4i", 0.3367, 0, 0.4455], ["Au", "4i", 0.3314, 0, 0.7774]], "relaxed_in": "r²SCAN", "starting_structure": "a calculated one from the Alexandria database"}, "ground_state": {"method": "r²SCAN", "program": "our DFT code", "energy_above_hull_meV_per_atom": 23, "magnetic_order": "none"}, "notes_on_the_results": {"notes": ["Within 1.5 eV of the Fermi level the density of states, per eV and atom and averaged over about 0.1 eV, is highest (1.68) at −1.10 eV. Within 1.5 eV of the Fermi level it is lowest (0.41) at the Fermi level.", "The remaining notes are on the crystal's structure and ground state.", "Another structure of this formula, one built by analogy with a form of ZrPd₆Au₂, in space group P4_2/mnm, lies 23 meV per atom below the crystal."]}, "run_times": {"this_property": ["Our DFT code, r²SCAN single point with density of states (9 atoms, 500 k-points, 2,916-point k-mesh for the density of states): 77 s on 16 vCPUs (Intel Xeon)."]}}